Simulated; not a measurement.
{"formula": "MoRh2Pt4", "space_group": "C2/m", "property": "relaxed structure and formation energy", "method": {"name": "r²SCAN", "program": "dft", "known_error": "On alloys and other crystals with few anions or none in our tests, it missed measured formation enthalpies by 0.05 eV per atom and volumes by 1.5% on average. Its competing phases and elements may have used any of our builds. Put on one zero, their energies agreed within 0.13 meV per atom in nine of ten, but about one magnetic run in fifty ended in another state."}, "notes": ["A learned potential took the relaxation's first steps, and DFT finished it. No distortion of lower symmetry was looked for, except any that an order of spins or orbitals brings, so the crystal may be unstable against one.", "The values with spin–orbit coupling rest on a further run, with no atom moved. All the others leave it out.", "The hull is built from a list of measured and predicted phases of these elements, in the same method. Most of those were relaxed by a learned potential and then loosely by DFT, which in a few left the potential's cell as it was.", "In our tests the cohesive energies of 22 transition metals missed by 0.4 eV per atom on average, and a compound carries its elements' errors in proportion.", "The states at the Fermi level are averaged over about 0.1 eV.", "A label such as Pt1 counts that element's sites, in the structure's order.", "The formation energy is relative to bcc Mo, fcc Rh and fcc Pt.", "Our list of phases has no other structure of this formula, so none was compared."], "structure": {"cell": {"a": 8.71, "b": 3.873, "c": 6.212, "beta": 98.69}, "sites": [["Mo", "2a", 0, 0, 0], ["Rh", "4i", 0.2883, 0, 0.8712], ["Pt", "4i", 0.1475, 0, 0.4198], ["Pt", "4i", 0.4337, 0, 0.2815]], "relaxed_in": "r²SCAN", "before_relaxation": {"source": "a calculated one from the Alexandria database", "space_group": "C2/m", "cell": {"a": 8.782, "b": 3.905, "c": 6.259, "beta": 98.64}, "sites": [["Mo", "2a", 0, 0, 0], ["Rh", "4i", 0.2883, 0, 0.8698], ["Pt", "4i", 0.1471, 0, 0.4205], ["Pt", "4i", 0.4332, 0, 0.2814]]}}, "values": {"formation_energy_eV_per_atom": -0.214, "energy_above_hull_meV_per_atom": 25, "cohesive_energy_eV_per_atom": 5.82, "band_gap_eV": 0.0, "states_at_fermi_level_per_eV_per_atom": 0.83, "unenhanced_sommerfeld_coefficient_mJ_per_K2_per_mol_of_atoms": 1.96, "density_g_per_cm3": 17.35, "volume_Å3_per_atom": 14.79, "magnetic_order": "none", "formation_energy_with_spin_orbit_eV_per_atom": -0.209, "band_gap_with_spin_orbit_eV": 0.0, "states_at_fermi_level_with_spin_orbit_per_eV_per_atom": 0.75, "dimensions_of_bonding": 3, "is_polar": false, "nearest_neighbours_Å": {"Rh–Rh": 2.66, "Rh–Pt": 2.67, "Mo–Rh": 2.71, "Pt–Pt": 2.72}, "neighbours": {"Mo": "6 Rh (4 at 2.71 and 2 at 2.75 Å) and 6 Pt at 2.73 Å [cuboctahedron]", "Rh": "2 Rh at 2.66 Å, 7 Pt at 2.67 to 2.89 Å and 3 Mo (2 at 2.71 and 1 at 2.75 Å) [cuboctahedron]", "Pt1": "8 Pt at 2.72 to 2.89 Å, 1 Mo at 2.73 Å and 3 Rh (2 at 2.76 and 1 at 2.89 Å) [cuboctahedron]", "Pt2": "4 Rh (1 at 2.67, 1 at 2.73 and 2 at 2.80 Å), 2 Mo at 2.73 Å and 6 Pt at 2.73 to 2.84 Å [cuboctahedron]"}, "shortest_distances_of_other_pairs_Å": {"Mo–Mo": 3.87}, "lowest_mixture_of_other_formulas": [{"formula": "MoRh2Pt6", "space_group": "P4_2/mnm", "share_of_atoms": 0.571, "formation_energy_eV_per_atom": -0.221, "structure_is_by_analogy": true}, {"formula": "Mo2Rh5Pt5", "space_group": "C2/m", "share_of_atoms": 0.381, "formation_energy_eV_per_atom": -0.249, "structure_is_from": "Alexandria"}, {"formula": "MoPt2", "space_group": "Immm", "share_of_atoms": 0.048, "formation_energy_eV_per_atom": -0.387, "structure_is_from": "the Materials Project"}], "energy_above_that_mixture_meV_per_atom": 25}, "notes_on_the_results": {"notes": ["No lower state came from starting with parallel or opposed spins."]}, "run_times": {"relaxation_and_ground_state": ["The learned potential PET-MAD, first guess at the structure, which DFT may not use (7 atoms): 9 s on 4 vCPUs (Intel Xeon).", "r²SCAN single point, 7 runs (7 atoms): from 10 s (320 k-points, light settings) to 31 s (864 k-points) on 4 vCPUs (AMD EPYC), summing to 2.4 min.", "r²SCAN single point, 4 runs (14 atoms, 160 k-points, spin-polarised, light settings): 10 to 14 s each on 16 vCPUs (AMD EPYC), summing to 47 s.", "r²SCAN relaxation, 2 runs (7 atoms): 9 s (400 k-points, 5 steps) and 17 s (864 k-points, 3 steps) on 16 vCPUs (AMD EPYC).", "r²SCAN single point with band energies (7 atoms, 480 k-points, bands at 593 k-points): 10 s on 16 vCPUs (AMD EPYC).", "r²SCAN single point with density of states (7 atoms, 240 k-points, 1,920-point k-mesh for the density of states): 9 s on 16 vCPUs (AMD EPYC).", "r²SCAN+SOC single point with density of states (7 atoms, 240 k-points, 1,920-point k-mesh for the density of states): 40 s on 16 vCPUs (AMD EPYC).", "Together these used 45 vCPU-minutes."]}}